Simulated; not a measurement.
{"formula": "Ba2MnMoO6", "space_group": "Fm-3m", "property": "relaxed structure and formation energy", "method": {"name": "r²SCAN+U (U = 1.7 eV on Mn and 2.7 eV on Mo)", "program": "dft", "known_error": "On oxides and halides with a U in our tests, it missed measured formation enthalpies by 0.03 eV per atom and volumes by 1% on average. Its competing phases and elements may have used one too. Put on one zero, their energies agreed within 0.13 meV per atom in nine of ten, but about one magnetic run in fifty ended in another state."}, "notes": ["A learned potential took the relaxation's first steps, and DFT finished it. No distortion of lower symmetry was looked for, except any that an order of spins or orbitals brings, so the crystal may be unstable against one.", "The hull is built from a list of measured and predicted phases of these elements, in the same method. Most of those were relaxed by a learned potential and then loosely by DFT, which in a few left the potential's cell as it was.", "The energies of the metals with a U, and of O₂, F₂ and Cl₂, each have a shift that is fitted to measured formation enthalpies.", "The formation energy is relative to bcc Ba, Mn's fitted energy, Mo's fitted energy and O₂'s fitted energy.", "Our list of phases has no other structure of this formula, so none was compared.", "Its gap is called direct or indirect in the zone of the magnetic cell, which is twice as large as the crystal's primitive cell and folds its bands.", "In our tests on oxides of divalent Mn or Ni, the gap in r²SCAN with a U was mostly too narrow, by up to 1.8 eV.", "r²SCAN+U can choose the wrong magnetic order, or give one to a crystal that really has none."], "values": {"formation_energy_eV_per_atom": -2.659, "energy_above_hull_meV_per_atom": 0, "band_gap_eV": 1.53, "gap_is_direct": true, "least_direct_gap_eV": 1.53, "density_g_per_cm3": 6.28, "volume_Å3_per_atom": 13.79, "magnetic_order": "antiferromagnetic", "kind_of_order_is_decided_in_this_method": true, "net_moment_μB_per_formula_unit": 0.0, "dimensions_of_bonding": 3, "is_polar": false, "nearest_neighbours_Å": {"Mo–O": 1.92, "Mn–O": 2.18, "Ba–O": 2.9}, "neighbours": {"Ba": "12 O at 2.90 Å [BaO₁₂ cuboctahedron]", "Mn": "6 O at 2.18 Å [MnO₆ octahedron]", "Mo": "6 O at 1.92 Å [MoO₆ octahedron]", "O": "1 Mo at 1.92 Å, 1 Mn at 2.18 Å (Mo–O–Mn 180°) and 4 Ba at 2.90 Å"}, "shortest_distances_of_other_pairs_Å": {"Ba–Mn": 3.55, "Ba–Mo": 3.55}, "lowest_mixture_of_other_formulas": [{"formula": "Ba3MnMo2O9", "space_group": "C2", "share_of_atoms": 0.5, "formation_energy_eV_per_atom": -2.642, "structure_is_from": "OQMD"}, {"formula": "Ba2Mn2O5", "space_group": "Ama2", "share_of_atoms": 0.3, "formation_energy_eV_per_atom": -2.559, "structure_is_from": "our own calculations"}, {"formula": "BaMoO4", "space_group": "I4_1/a", "share_of_atoms": 0.2, "formation_energy_eV_per_atom": -2.666, "structure_is_from": "the Materials Project"}], "energy_above_that_mixture_meV_per_atom": -37}, "measured": ["Measured at an unlisted temperature: a = 8.182 Å (Zeitschrift für Naturforschung B 58, 571, 2003; COD 7222334). The relaxed volume is 0.7% larger. In the measured cell, the relaxed fractional coordinates put every atom within 0.02 Å of its measured place.", "The measured magnetic order of its Mn atoms is antiferromagnetic, in a non-collinear pattern, at 1.5 K, by neutron diffraction, on a powder (Coomer et al., APL Materials, 2023).", "The measured ordered moment of its Mn atoms is 3.87 μB, in a non-collinear model, at 1.5 K, by neutron diffraction, on a powder (Coomer et al., APL Materials, 2023).", "The measured Néel temperature of its Mn atoms is 9.37 K, though 7.9 K by muon spin relaxation, by neutron diffraction, on a powder (Coomer et al., APL Materials, 2023).", "A real order can be non-collinear, or repeat over a longer distance than any of the few arrangements that are calculated.", "An ordered moment that is measured by neutrons includes the orbital part, and in an antiferromagnet is lowered by zero-point fluctuations of the spins, while a calculated one is the spin within a sphere.", "Measured: volume 13.69 Å³/atom (diffraction)."], "structure": {"cell": {"a": 8.202}, "sites": [["Ba", "8c", 0.25, 0.25, 0.25], ["Mn", "4a", 0, 0, 0], ["Mo", "4b", 0.5, 0.5, 0.5], ["O", "24e", 0.2653, 0, 0]], "relaxed_in": "r²SCAN+U (U = 1.7 eV on Mn and 2.7 eV on Mo)", "before_relaxation": {"source": "a measured one from the Crystallography Open Database", "space_group": "Fm-3m", "cell": {"a": 8.182}, "sites": [["Ba", "8c", 0.25, 0.25, 0.25], ["Mn", "4a", 0, 0, 0], ["Mo", "4b", 0.5, 0.5, 0.5], ["O", "24e", 0.264, 0, 0]]}}, "notes_on_the_results": {"notes": ["Through its 12 O, Ba shares faces with 6 Ba, 4 Mn and 4 Mo, and corners with 12 Ba. Through its 6 O, Mn shares faces with 8 Ba, and corners with 6 Mo. Through its 6 O, Mo shares faces with 8 Ba, and corners with 6 Mn.", "The relaxed crystal is itself among the listed phases, one from the Materials Project, and the Materials Project or the COD lists a sample in its space group.", "Occupations of the d shells' natural orbitals, out of 1 for each spin, with U = 1.7 eV on Mn and 2.7 eV on Mo: Mn, majority 0.99 × 5 and minority 0.09 × 2, 0.03 × 3; Mo, 0.42 × 2, 0.38 × 3 in both spins."]}, "run_times": {"relaxation_and_ground_state": ["r²SCAN+U single point, 5 runs (spin-polarised): from 6 s (10 atoms, 4×4×4 k-mesh) to 73 s (20 atoms, 256 k-points) on 4 vCPUs, summing to 1.8 min.", "r²SCAN+U single point, 2 runs (spin-polarised): 4 s (20 atoms, 32 k-points, light settings) and 4 s (10 atoms, 7×7×7 k-mesh) on 16 vCPUs (AMD EPYC).", "r²SCAN+U relaxation, 2 runs (10 atoms, spin-polarised): 6 s (4×4×4 k-mesh, 5 steps) and 13 s (5×5×5 k-mesh, 2 steps) on 4 vCPUs.", "r²SCAN+U single point with band energies (20 atoms, 256 k-points, bands at 39 k-points, spin-polarised): 4 s on one H100 GPU.", "r²SCAN+U single point with band energies (20 atoms, 256 k-points, bands at 18 k-points, spin-polarised): 11 s on 16 vCPUs (AMD EPYC).", "Together these used 13 vCPU-minutes and 4 s of an H100."]}}